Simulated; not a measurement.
{"material": "Zn on 4H-SiC(0001)", "family": "contacts to silicon carbide", "design": {"semiconductor": "4H-SiC", "face": "(0001)", "contact": "Zn"}, "name": "Zn on 4H-SiC(0001)", "semiconductor": "4H-SiC", "semiconductor_face": "(0001)", "contact": "Zn", "contact_structure": "hcp", "contact_space_group": "P6_3/mmc", "spin": "none, so any magnetic order is left out", "terminating_element": null, "segregated_element": null, "method": "Periodic cells of alternating semiconductor and contact, each with two interfaces and its own orientation of the contact, which takes the strain. The learned potential PET-MAD chose each cell's endings and arrangement. Our DFT code then relaxed all but the semiconductor's middle in r²SCAN (PAW, 480 eV). A barrier joins r²SCAN's Fermi level to the bulk's HSE06 band edges through the electrostatic potential in that middle, with spin–orbit coupling in the valence edge. It is the named face's, and the interface energy is the mean of that face's and the opposite one's. The interface energy is against the bulk semiconductor and the strained contact, whose strain energy is the learned potential's, at the chemical potentials given, and against the pure element for any added atoms. A relaxation has settled once its forces are under 0.12 eV/Å and the next step promises under 0.03 eV, or once they are under 0.35 eV/Å and two steps have gained under 0.03 eV.", "check_against_measurements": {"summary": "This method failed its comparison with measurements on such contacts. Against 8 published barriers of cleanly laid or reacted contacts on bare 6H-SiC, it was 0.39 eV off (root mean square), and 0.18 eV too high on average. Seven more, on oxygen-covered 3C-SiC, were 0.71 eV too low. Over all 15, the difference between two contacts was 0.51 eV off, which is worse than the 0.41 eV of predicting none, and had the right sign in only 12 of 23 pairs that differ by 0.2 eV or more. Most compounds, and interface energies, are unchecked. The calculated gaps are 0.11 to 0.14 eV under the measured ones in Hara's thesis (Kyoto University). So these values are this method's, and aren't known to be a real contact's.", "properties": {}}, "notes": ["on this polar face the barrier is rough, as the potential's slope in the semiconductor's middle is followed in a straight line to the face", "every interface is clean and at 0 K; the search lets the outer 3 to 4 Å of each crystal mix, which for a reactive metal can take up most or all of the contact, as that may be only 11 Å thick", "the search is short and can miss the lowest arrangement, and the barriers have no image lowering or band bending", "the k-mesh is shifted to leave out the zone's centre, so states at a band's very edge aren't sampled; a negative barrier means that the Fermi level lies in the band, and its size is rough", "VASP supplied the band edges' small steps from the k-mesh to the true extrema, and the spin–orbit shift", "the search could add or remove outer atoms, so the element that meets the contact needn't be the one that usually ends this face"], "caution": "Some of these results are doubtful; see the notes after them.", "electron_barrier_eV": 1.5, "hole_barrier_eV": 1.63, "hse06_band_gap_eV": 3.14, "interface_energy_J_per_m2": 1.65, "values_are": "means over the cells", "cells_without_a_result": 0, "barrier_standard_error_eV": 0.16, "barrier_standard_error_is": "from the 0.27 eV by which such a contact's cells usually scatter", "chemical_potentials_against_the_elements_eV": {"Si": -0.36, "C": -0.36, "Zn": 0.0}, "cells": [{"contact_face": "(0001)", "contact_strains_percent": [3.2, 3.2], "area_angstrom2": 57.4, "formula": "C63Si63Zn49", "electron_barrier_eV": 1.75, "hole_barrier_eV": 1.38, "interface_energy_J_per_m2": 1.54, "rough_electron_barrier_at_the_opposite_face_eV": 2.82, "k_mesh": [4, 4, 1], "largest_force_eV_per_angstrom": 0.088, "relaxation_settled": true, "thickest_mixed_layer_angstrom": 0.0, "contact_atoms": 49, "contact_atoms_over_3.6_angstrom_from_the_semiconductors": 35, "structure_from_the_learned_potential": {"lattice_angstrom": [[-1.538, 7.991, 0.0], [-6.152, -5.327, 0.0], [2.748, 2.231, 35.703]], "species": ["Zn", "Zn", "Zn", "Zn", "Zn", "Zn", "Zn", "Zn", "Zn", "Zn", "Zn", "Zn", "Zn", "Zn", "Zn", "C", "C", "C", "C", "C", "C", "C", "Si", "Si", "Si", "Si", "Si", "Si", "Si", "C", "C", "C", "C", "C", "C", "C", "Si", "Si", "Si", "Si", "Si", "Si", "Si", "C", "C", "C", "C", "C", "C", "C", "Si", "Si", "Si", "Si", "Si", "Si", "Si", "C", "C", "C", "C", "C", "C", "C", "Si", "Si", "Si", "Si", "Si", "Si", "Si", "C", "C", "C", "C", "C", "C", "C", "Si", "Si", "Si", "Si", "Si", "Si", "Si", "C", "C", "C", "C", "C", "C", "C", "Si", "Si", "Si", "Si", "Si", "Si", "Si", "C", "C", "C", "C", "C", "C", "C", "Si", "Si", "Si", "Si", "Si", "Si", "Si", "C", "C", "C", "C", "C", "C", "C", "Si", "Si", "Si", "Si", "Si", "Si", "Si", "C", "C", "C", "C", "C", "C", "C", "Si", "Si", "Si", "Si", "Si", "Si", "Si", "Zn", "Zn", "Zn", "Zn", "Zn", "Zn", "Zn", "Zn", "Zn", "Zn", "Zn", "Zn", "Zn", "Zn", "Zn", "Zn", "Zn", "Zn", "Zn", "Zn", "Zn", "Zn", "Zn", "Zn", "Zn", "Zn", "Zn", "Zn", "Zn", "Zn", "Zn", "Zn", "Zn", "Zn"], "cartesian_positions_angstrom": [[-4.271, 5.176, -14.356], [-0.97, 1.438, -14.341], [-2.317, 6.843, -14.315], [-5.701, 1.117, -14.323], [-3.36, 2.242, -14.271], [-6.205, 3.573, -14.268], [-1.452, 4.255, -14.26], [-4.706, -1.154, -14.247], [-3.108, 0.099, -12.456], [-4.531, -2.727, -12.334], [-6.13, -5.225, -12.322], [-4.764, 2.71, -12.316], [-2.915, 5.331, -12.311], [-1.646, 2.698, -12.304], [-6.181, -0.234, -12.304], [-3.078, 0.001, -10.419], [-6.152, -5.326, -10.356], [-4.613, -2.668, -10.358], [-4.625, 2.663, -10.352], [-6.157, -0.012, -10.349], [-3.071, 5.324, -10.351], [-1.547, 2.662, -10.343], [-1.546, -0.883, -9.809], [-4.607, -0.889, -9.804], [-3.085, 1.767, -9.799], [-6.159, 1.768, -9.788], [-6.153, -3.551, -9.785], [-4.614, 4.438, -9.783], [-1.54, 4.434, -9.762], [-1.543, -0.886, -7.886], [-4.609, -0.89, -7.882], [-3.081, 1.769, -7.88], [-6.156, 1.771, -7.874], [-6.151, -3.551, -7.872], [-4.613, 4.437, -7.871], [-1.54, 4.437, -7.86], [-4.616, 0.883, -7.256], [-3.075, -1.777, -7.256], [-1.54, 0.887, -7.258], [-1.543, 6.216, -7.254], [-6.152, 3.548, -7.254], [-3.078, 3.545, -7.252], [-6.147, -1.776, -7.253], [-1.539, 0.888, -5.348], [-3.076, 3.549, -5.346], [-6.149, -1.776, -5.346], [-1.54, 6.216, -5.347], [-3.075, -1.776, -5.348], [-4.614, 0.886, -5.347], [-6.151, 3.55, -5.346], [-6.152, -3.553, -4.733], [-1.538, 4.439, -4.733], [-4.613, -0.889, -4.732], [-6.152, 1.775, -4.733], [-1.538, -0.888, -4.732], [-3.076, 1.774, -4.732], [-4.614, 4.439, -4.732], [-6.152, -3.552, -2.836], [-1.538, 4.44, -2.836], [-4.614, -0.888, -2.836], [-6.152, 1.776, -2.836], [-1.538, -0.888, -2.836], [-3.076, 1.776, -2.836], [-4.614, 4.44, -2.836], [-4.614, -2.664, -2.205], [-6.152, 0.0, -2.205], [-3.076, 0.0, -2.205], [-4.614, 2.664, -2.205], [0.0, 0.0, -2.205], [-1.538, 2.664, -2.205], [-3.076, 5.327, -2.205], [-4.614, -2.664, -0.312], [-6.152, 0.0, -0.312], [-3.076, 0.0, -0.312], [-4.614, 2.664, -0.312], [0.0, 0.0, -0.312], [-1.538, 2.664, -0.312], [-3.076, 5.327, -0.312], [-6.152, -3.552, 0.312], [-1.538, 4.44, 0.312], [-4.614, -0.888, 0.312], [-6.152, 1.776, 0.312], [-1.538, -0.888, 0.312], [-3.076, 1.776, 0.312], [-4.614, 4.44, 0.312], [-6.152, -3.552, 2.199], [-1.538, 4.44, 2.199], [-4.614, -0.888, 2.199], [-6.152, 1.776, 2.199], [-1.538, -0.888, 2.199], [-3.076, 1.776, 2.199], [-4.614, 4.44, 2.199], [-1.538, 0.888, 2.83], [-3.076, 3.552, 2.83], [-6.152, -1.776, 2.83], [-1.538, 6.215, 2.83], [-3.076, -1.776, 2.83], [-4.614, 0.888, 2.83], [-6.152, 3.552, 2.83], [-1.537, 0.888, 4.727], [-3.075, 3.552, 4.725], [-6.151, -1.774, 4.727], [-1.538, 6.217, 4.727], [-3.074, -1.775, 4.727], [-4.613, 0.889, 4.725], [-6.15, 3.553, 4.726], [-6.151, -3.551, 5.349], [-1.539, 4.441, 5.35], [-4.612, -0.886, 5.35], [-6.151, 1.777, 5.35], [-1.538, -0.888, 5.354], [-3.075, 1.776, 5.35], [-4.612, 4.441, 5.35], [-6.151, -3.551, 7.237], [-6.151, 1.777, 7.239], [-3.075, 1.778, 7.239], [-4.61, -0.884, 7.238], [-1.54, 4.444, 7.24], [-4.613, 4.442, 7.24], [-1.538, -0.886, 7.25], [-1.536, 2.668, 7.869], [-4.613, 2.665, 7.872], [-4.615, -2.661, 7.87], [-6.15, -0.0, 7.87], [-7.686, 2.666, 7.878], [-3.076, 0.006, 7.882], [-3.078, 5.328, 7.883], [-1.536, 2.672, 9.756], [-4.619, -2.66, 9.756], [-6.149, -0.006, 9.758], [-4.616, 2.665, 9.763], [-7.683, 2.662, 9.777], [-3.076, 0.016, 9.784], [-3.086, 5.325, 9.788], [-6.142, 1.765, 10.405], [-6.155, -3.545, 10.407], [-1.534, 4.442, 10.412], [-4.612, -0.89, 10.412], [-3.072, 1.8, 10.416], [-4.635, 4.433, 10.418], [-1.539, -0.882, 10.417], [-2.882, 2.213, 12.798], [-6.048, 1.406, 12.778], [-5.008, 4.333, 12.803], [-1.508, -0.863, 12.789], [-6.256, -3.508, 12.81], [-4.488, -1.064, 12.817], [-1.427, 4.535, 12.829], [-4.908, -2.852, 14.861], [-5.656, -0.175, 14.867], [-1.909, 6.031, 14.874], [-1.376, 3.074, 14.882], [-2.906, -1.228, 14.902], [-0.923, 0.552, 14.893], [-3.731, 4.08, 14.941], [-5.94, 2.577, 14.944], [-3.553, 1.333, 15.024], [-5.45, 3.897, 17.077], [-7.514, 2.077, 17.081], [-5.002, 1.192, 17.138], [-3.422, 5.626, 17.102], [-7.065, -0.6, 17.045], [-4.471, -1.441, 17.048], [-2.907, 2.928, 17.133], [-6.482, -3.262, 17.061], [-2.403, 0.268, 17.114], [-5.033, -3.001, 19.238], [-0.845, 0.608, 19.204], [-6.02, 2.298, 19.271], [-2.876, -1.097, 19.286], [-1.887, 5.819, 19.294], [-5.42, -0.343, 19.276], [-4.05, 4.22, 19.249], [-1.332, 3.205, 19.278], [-3.393, 1.538, 19.308]]}, "structure_relaxed_in_r2scan": {"lattice_angstrom": [[-1.538, 7.991, 0.0], [-6.152, -5.327, 0.0], [2.739, 2.203, 35.761]], "species": ["Zn", "Zn", "Zn", "Zn", "Zn", "Zn", "Zn", "Zn", "Zn", "Zn", "Zn", "Zn", "Zn", "Zn", "Zn", "C", "C", "C", "C", "C", "C", "C", "Si", "Si", "Si", "Si", "Si", "Si", "Si", "C", "C", "C", "C", "C", "C", "C", "Si", "Si", "Si", "Si", "Si", "Si", "Si", "C", "C", "C", "C", "C", "C", "C", "Si", "Si", "Si", "Si", "Si", "Si", "Si", "C", "C", "C", "C", "C", "C", "C", "Si", "Si", "Si", "Si", "Si", "Si", "Si", "C", "C", "C", "C", "C", "C", "C", "Si", "Si", "Si", "Si", "Si", "Si", "Si", "C", "C", "C", "C", "C", "C", "C", "Si", "Si", "Si", "Si", "Si", "Si", "Si", "C", "C", "C", "C", "C", "C", "C", "Si", "Si", "Si", "Si", "Si", "Si", "Si", "C", "C", "C", "C", "C", "C", "C", "Si", "Si", "Si", "Si", "Si", "Si", "Si", "C", "C", "C", "C", "C", "C", "C", "Si", "Si", "Si", "Si", "Si", "Si", "Si", "Zn", "Zn", "Zn", "Zn", "Zn", "Zn", "Zn", "Zn", "Zn", "Zn", "Zn", "Zn", "Zn", "Zn", "Zn", "Zn", "Zn", "Zn", "Zn", "Zn", "Zn", "Zn", "Zn", "Zn", "Zn", "Zn", "Zn", "Zn", "Zn", "Zn", "Zn", "Zn", "Zn", "Zn"], "cartesian_positions_angstrom": [[-4.212, 5.148, -14.337], [-1.024, 1.453, -14.336], [-2.226, 6.861, -14.358], [-5.637, 1.017, -14.327], [-3.423, 2.423, -14.348], [-6.195, 3.502, -14.296], [-1.466, 4.298, -14.307], [-4.849, -1.382, -14.322], [-3.187, 0.314, -12.377], [-4.431, -2.767, -12.309], [-6.163, -5.218, -12.315], [-4.778, 2.695, -12.303], [-2.856, 5.428, -12.294], [-1.718, 2.776, -12.295], [-6.17, -0.348, -12.285], [-3.077, 0.004, -10.388], [-6.149, -5.328, -10.355], [-4.605, -2.668, -10.349], [-4.617, 2.66, -10.34], [-6.15, -0.014, -10.343], [-3.065, 5.324, -10.339], [-1.543, 2.663, -10.335], [-1.54, -0.884, -9.794], [-4.606, -0.891, -9.784], [-3.078, 1.774, -9.769], [-6.156, 1.766, -9.782], [-6.148, -3.551, -9.782], [-4.607, 4.437, -9.77], [-1.535, 4.436, -9.748], [-1.543, -0.886, -7.881], [-4.608, -0.89, -7.875], [-3.079, 1.771, -7.868], [-6.155, 1.77, -7.874], [-6.15, -3.552, -7.874], [-4.611, 4.436, -7.867], [-1.538, 4.437, -7.855], [-4.617, 0.884, -7.249], [-3.074, -1.777, -7.249], [-1.538, 0.887, -7.251], [-1.542, 6.216, -7.248], [-6.152, 3.548, -7.251], [-3.076, 3.548, -7.242], [-6.148, -1.777, -7.247], [-1.538, 0.888, -5.348], [-3.076, 3.55, -5.343], [-6.15, -1.777, -5.346], [-1.54, 6.216, -5.347], [-3.075, -1.777, -5.347], [-4.615, 0.886, -5.347], [-6.152, 3.55, -5.349], [-6.151, -3.553, -4.73], [-1.538, 4.439, -4.73], [-4.613, -0.889, -4.729], [-6.153, 1.775, -4.73], [-1.538, -0.888, -4.729], [-3.076, 1.774, -4.729], [-4.614, 4.438, -4.73], [-6.152, -3.552, -2.836], [-1.538, 4.44, -2.836], [-4.614, -0.888, -2.836], [-6.152, 1.776, -2.836], [-1.538, -0.888, -2.836], [-3.076, 1.776, -2.836], [-4.614, 4.44, -2.836], [-4.614, -2.664, -2.205], [-6.152, 0.0, -2.205], [-3.076, 0.0, -2.205], [-4.614, 2.664, -2.205], [0.0, 0.0, -2.205], [-1.538, 2.664, -2.205], [-3.076, 5.327, -2.205], [-4.614, -2.664, -0.312], [-6.152, 0.0, -0.312], [-3.076, 0.0, -0.312], [-4.614, 2.664, -0.312], [0.0, 0.0, -0.312], [-1.538, 2.664, -0.312], [-3.076, 5.327, -0.312], [-6.152, -3.552, 0.312], [-1.538, 4.44, 0.312], [-4.614, -0.888, 0.312], [-6.152, 1.776, 0.312], [-1.538, -0.888, 0.312], [-3.076, 1.776, 0.312], [-4.614, 4.44, 0.312], [-6.152, -3.552, 2.199], [-1.538, 4.44, 2.199], [-4.614, -0.888, 2.199], [-6.152, 1.776, 2.199], [-1.538, -0.888, 2.199], [-3.076, 1.776, 2.199], [-4.614, 4.44, 2.199], [-1.538, 0.888, 2.83], [-3.076, 3.552, 2.83], [-6.152, -1.776, 2.83], [-1.538, 6.215, 2.83], [-3.076, -1.776, 2.83], [-4.614, 0.888, 2.83], [-6.152, 3.552, 2.83], [-1.539, 0.885, 4.73], [-3.077, 3.551, 4.729], [-6.154, -1.776, 4.731], [-1.54, 6.216, 4.73], [-3.076, -1.776, 4.73], [-4.615, 0.888, 4.728], [-6.15, 3.552, 4.729], [-6.152, -3.554, 5.346], [-1.542, 4.442, 5.35], [-4.613, -0.888, 5.348], [-6.154, 1.775, 5.347], [-1.54, -0.89, 5.355], [-3.077, 1.774, 5.346], [-4.613, 4.44, 5.35], [-6.154, -3.555, 7.236], [-6.155, 1.774, 7.239], [-3.077, 1.776, 7.238], [-4.611, -0.888, 7.241], [-1.544, 4.444, 7.246], [-4.615, 4.439, 7.246], [-1.542, -0.891, 7.257], [-1.538, 2.665, 7.859], [-4.617, 2.66, 7.862], [-4.619, -2.666, 7.864], [-6.15, -0.003, 7.864], [-7.691, 2.662, 7.873], [-3.078, 0.006, 7.881], [-3.084, 5.324, 7.892], [-1.541, 2.67, 9.747], [-4.628, -2.666, 9.758], [-6.149, -0.008, 9.761], [-4.625, 2.656, 9.756], [-7.694, 2.66, 9.779], [-3.081, 0.018, 9.793], [-3.096, 5.321, 9.823], [-6.155, 1.766, 10.389], [-6.168, -3.55, 10.394], [-1.534, 4.436, 10.401], [-4.613, -0.895, 10.404], [-3.08, 1.808, 10.407], [-4.653, 4.417, 10.418], [-1.549, -0.877, 10.432], [-2.873, 2.511, 12.728], [-6.265, 1.489, 12.783], [-5.242, 4.017, 12.757], [-1.563, -0.726, 12.807], [-6.351, -3.474, 12.808], [-4.447, -1.186, 12.786], [-1.178, 4.524, 12.798], [-4.898, -2.868, 14.872], [-5.562, -0.179, 14.844], [-1.894, 6.005, 14.831], [-1.359, 3.125, 14.896], [-2.931, -1.191, 14.908], [-0.868, 0.562, 14.925], [-3.768, 4.153, 14.895], [-5.9, 2.533, 14.977], [-3.482, 1.388, 14.972], [-5.431, 3.889, 17.101], [-7.505, 2.064, 17.087], [-4.985, 1.166, 17.129], [-3.4, 5.626, 17.107], [-7.035, -0.615, 17.068], [-4.447, -1.471, 17.086], [-2.91, 2.931, 17.128], [-6.477, -3.261, 17.082], [-2.381, 0.264, 17.119], [-4.994, -3.0, 19.265], [-0.819, 0.606, 19.232], [-6.01, 2.319, 19.274], [-2.876, -1.133, 19.304], [-1.881, 5.875, 19.265], [-5.422, -0.343, 19.264], [-3.979, 4.173, 19.266], [-1.323, 3.215, 19.301], [-3.39, 1.528, 19.286]]}}, {"contact_face": "(0001)", "contact_strains_percent": [1.4, 1.4], "area_angstrom2": 24.6, "formula": "C27Si27Zn22", "electron_barrier_eV": 1.53, "hole_barrier_eV": 1.61, "interface_energy_J_per_m2": 1.64, "rough_electron_barrier_at_the_opposite_face_eV": 2.48, "k_mesh": [6, 6, 1], "largest_force_eV_per_angstrom": 0.092, "relaxation_settled": true, "thickest_mixed_layer_angstrom": 0.0, "contact_atoms": 22, "contact_atoms_over_3.6_angstrom_from_the_semiconductors": 16, "structure_from_the_learned_potential": {"lattice_angstrom": [[0.0, 5.327, 0.0], [-4.614, -2.664, 0.0], [1.245, 1.507, 36.272]], "species": ["Zn", "Zn", "Zn", "Zn", "Zn", "Zn", "Zn", "C", "C", "C", "Si", "Si", "Si", "C", "C", "C", "Si", "Si", "Si", "C", "C", "C", "Si", "Si", "Si", "C", "C", "C", "Si", "Si", "Si", "C", "C", "C", "Si", "Si", "Si", "C", "C", "C", "Si", "Si", "Si", "C", "C", "C", "Si", "Si", "Si", "C", "C", "C", "Si", "Si", "Si", "C", "C", "C", "Si", "Si", "Si", "Zn", "Zn", "Zn", "Zn", "Zn", "Zn", "Zn", "Zn", "Zn", "Zn", "Zn", "Zn", "Zn", "Zn", "Zn"], "cartesian_positions_angstrom": [[-4.628, -2.646, -14.737], [-2.311, 1.352, -14.404], [-2.311, -1.336, -14.402], [-4.635, 0.016, -14.417], [-3.084, 0.002, -12.332], [-0.006, 5.315, -12.342], [-1.549, 2.662, -12.321], [-3.079, -0.003, -10.358], [-4.617, 2.66, -10.367], [-1.54, 2.661, -10.354], [-4.616, -0.89, -9.786], [-3.078, 1.773, -9.785], [-1.542, 4.437, -9.785], [-4.615, -0.891, -7.875], [-3.078, 1.773, -7.874], [-1.539, 4.438, -7.874], [-3.077, 3.549, -7.252], [-4.615, 0.885, -7.252], [-1.539, 0.885, -7.252], [-1.538, 0.887, -5.348], [-3.075, -1.777, -5.347], [-4.613, 0.887, -5.347], [-4.614, -0.889, -4.731], [-1.538, 4.438, -4.732], [-3.075, 1.775, -4.731], [-4.614, -0.888, -2.836], [-1.538, 4.44, -2.836], [-3.076, 1.776, -2.836], [-3.076, 0.0, -2.205], [0.0, 0.0, -2.205], [-1.538, 2.664, -2.205], [-3.076, 0.0, -0.312], [0.0, 0.0, -0.312], [-1.538, 2.664, -0.312], [-4.614, -0.888, 0.312], [-1.538, 4.44, 0.312], [-3.076, 1.776, 0.312], [-4.614, -0.888, 2.199], [-1.538, 4.44, 2.199], [-3.076, 1.776, 2.199], [-1.538, 0.888, 2.83], [-3.076, -1.776, 2.83], [-4.614, 0.888, 2.83], [-1.537, 0.889, 4.726], [-3.076, -1.774, 4.727], [-4.614, 0.889, 4.727], [-4.614, -0.886, 5.35], [-1.538, 4.441, 5.349], [-3.075, 1.777, 5.349], [-3.075, 1.777, 7.239], [-1.537, 4.441, 7.239], [-4.614, -0.885, 7.241], [-4.613, 2.666, 7.87], [-3.075, 0.001, 7.873], [-1.539, 2.667, 7.875], [-4.614, 2.666, 9.762], [-3.074, -0.001, 9.77], [-1.541, 2.669, 9.776], [-1.534, 4.446, 10.409], [-4.614, -0.888, 10.403], [-3.08, 1.777, 10.408], [-0.098, 1.739, 12.79], [-3.163, 1.626, 12.799], [-1.344, 4.584, 12.825], [-4.134, 2.893, 14.874], [-1.764, 1.534, 14.945], [-4.115, 0.251, 14.944], [-1.86, 4.167, 15.207], [-1.064, 2.84, 17.306], [-3.374, 1.529, 17.191], [-1.062, 0.22, 17.292], [-3.387, -1.142, 17.281], [-1.804, 4.193, 19.513], [-4.143, 2.831, 19.479], [-1.835, 1.525, 19.596], [-4.143, 0.214, 19.483]]}, "structure_relaxed_in_r2scan": {"lattice_angstrom": [[0.0, 5.327, 0.0], [-4.614, -2.664, 0.0], [1.277, 1.523, 36.315]], "species": ["Zn", "Zn", "Zn", "Zn", "Zn", "Zn", "Zn", "C", "C", "C", "Si", "Si", "Si", "C", "C", "C", "Si", "Si", "Si", "C", "C", "C", "Si", "Si", "Si", "C", "C", "C", "Si", "Si", "Si", "C", "C", "C", "Si", "Si", "Si", "C", "C", "C", "Si", "Si", "Si", "C", "C", "C", "Si", "Si", "Si", "C", "C", "C", "Si", "Si", "Si", "C", "C", "C", "Si", "Si", "Si", "Zn", "Zn", "Zn", "Zn", "Zn", "Zn", "Zn", "Zn", "Zn", "Zn", "Zn", "Zn", "Zn", "Zn", "Zn"], "cartesian_positions_angstrom": [[-4.65, -2.663, -14.727], [-2.329, 1.35, -14.377], [-2.332, -1.338, -14.382], [-4.633, 0.01, -14.404], [-3.072, 0.012, -12.318], [0.011, 5.325, -12.323], [-1.564, 2.651, -12.314], [-3.071, -0.0, -10.346], [-4.608, 2.664, -10.352], [-1.533, 2.664, -10.346], [-4.609, -0.886, -9.779], [-3.071, 1.774, -9.776], [-1.534, 4.439, -9.78], [-4.613, -0.889, -7.873], [-3.076, 1.777, -7.872], [-1.536, 4.44, -7.873], [-3.075, 3.552, -7.249], [-4.613, 0.888, -7.249], [-1.537, 0.888, -7.249], [-1.538, 0.888, -5.348], [-3.075, -1.775, -5.348], [-4.613, 0.888, -5.348], [-4.614, -0.888, -4.729], [-1.537, 4.439, -4.729], [-3.075, 1.776, -4.729], [-4.614, -0.888, -2.836], [-1.538, 4.44, -2.836], [-3.076, 1.776, -2.836], [-3.076, 0.0, -2.205], [0.0, 0.0, -2.205], [-1.538, 2.664, -2.205], [-3.076, 0.0, -0.312], [0.0, 0.0, -0.312], [-1.538, 2.664, -0.312], [-4.614, -0.888, 0.312], [-1.538, 4.44, 0.312], [-3.076, 1.776, 0.312], [-4.614, -0.888, 2.199], [-1.538, 4.44, 2.199], [-3.076, 1.776, 2.199], [-1.538, 0.888, 2.83], [-3.076, -1.776, 2.83], [-4.614, 0.888, 2.83], [-1.537, 0.889, 4.729], [-3.076, -1.775, 4.73], [-4.613, 0.889, 4.729], [-4.614, -0.886, 5.348], [-1.537, 4.44, 5.347], [-3.074, 1.777, 5.348], [-3.074, 1.778, 7.244], [-1.537, 4.441, 7.242], [-4.615, -0.884, 7.244], [-4.613, 2.666, 7.864], [-3.075, 0.001, 7.867], [-1.539, 2.668, 7.872], [-4.616, 2.668, 9.764], [-3.078, 0.002, 9.771], [-1.544, 2.672, 9.786], [-1.541, 4.451, 10.405], [-4.617, -0.886, 10.394], [-3.085, 1.777, 10.401], [-0.088, 1.789, 12.785], [-3.204, 1.582, 12.787], [-1.292, 4.713, 12.798], [-4.157, 2.858, 14.827], [-1.78, 1.516, 14.915], [-4.102, 0.225, 14.936], [-1.877, 4.128, 15.164], [-1.066, 2.826, 17.292], [-3.377, 1.513, 17.204], [-1.062, 0.199, 17.262], [-3.384, -1.153, 17.284], [-1.804, 4.19, 19.53], [-4.139, 2.833, 19.513], [-1.836, 1.516, 19.619], [-4.155, 0.208, 19.54]]}}, {"contact_face": "(10-10)", "contact_strains_percent": [1.4, -3.6], "area_angstrom2": 24.6, "formula": "C27Si27Zn23", "electron_barrier_eV": 1.23, "hole_barrier_eV": 1.9, "interface_energy_J_per_m2": 1.75, "rough_electron_barrier_at_the_opposite_face_eV": 2.71, "k_mesh": [6, 6, 1], "largest_force_eV_per_angstrom": 0.111, "relaxation_settled": true, "thickest_mixed_layer_angstrom": 0.0, "contact_atoms": 23, "contact_atoms_over_3.6_angstrom_from_the_semiconductors": 16, "structure_from_the_learned_potential": {"lattice_angstrom": [[0.0, 5.327, 0.0], [-4.614, -2.664, 0.0], [2.172, -0.999, 36.754]], "species": ["Zn", "Zn", "Zn", "Zn", "Zn", "Zn", "Zn", "C", "C", "C", "Si", "Si", "Si", "C", "C", "C", "Si", "Si", "Si", "C", "C", "C", "Si", "Si", "Si", "C", "C", "C", "Si", "Si", "Si", "C", "C", "C", "Si", "Si", "Si", "C", "C", "C", "Si", "Si", "Si", "C", "C", "C", "Si", "Si", "Si", "C", "C", "C", "Si", "Si", "Si", "C", "C", "C", "Si", "Si", "Si", "Zn", "Zn", "Zn", "Zn", "Zn", "Zn", "Zn", "Zn", "Zn", "Zn", "Zn", "Zn", "Zn", "Zn", "Zn", "Zn"], "cartesian_positions_angstrom": [[-2.937, -0.022, -14.878], [-3.012, 2.652, -14.404], [-0.714, 1.334, -14.345], [-0.703, 3.958, -14.344], [-3.142, 0.007, -12.401], [-1.497, 2.651, -12.303], [-4.591, 2.656, -12.302], [-3.08, -0.002, -10.392], [-1.541, 2.661, -10.345], [-4.615, 2.662, -10.341], [-1.543, -0.888, -9.792], [-3.078, 1.77, -9.786], [-4.614, -0.89, -9.784], [-1.542, 4.439, -7.878], [-4.612, -0.889, -7.874], [-3.077, 1.77, -7.875], [-4.616, 0.886, -7.253], [-1.538, 0.885, -7.252], [-3.076, 3.548, -7.253], [-1.537, 0.887, -5.347], [-3.076, -1.777, -5.348], [-4.614, 0.888, -5.348], [-4.614, -0.889, -4.732], [-1.538, 4.438, -4.732], [-3.076, 1.775, -4.732], [-4.614, -0.888, -2.836], [-1.538, 4.44, -2.836], [-3.076, 1.776, -2.836], [-3.076, 0.0, -2.205], [0.0, 0.0, -2.205], [-1.538, 2.664, -2.205], [-3.076, 0.0, -0.312], [0.0, 0.0, -0.312], [-1.538, 2.664, -0.312], [-4.614, -0.888, 0.312], [-1.538, 4.44, 0.312], [-3.076, 1.776, 0.312], [-4.614, -0.888, 2.199], [-1.538, 4.44, 2.199], [-3.076, 1.776, 2.199], [-1.538, 0.888, 2.83], [-3.076, -1.776, 2.83], [-4.614, 0.888, 2.83], [-1.537, 0.889, 4.728], [-3.077, -1.774, 4.728], [-4.614, 0.889, 4.728], [-4.614, -0.886, 5.348], [-1.539, 4.441, 5.347], [-3.076, 1.777, 5.344], [-3.075, 1.776, 7.242], [-1.538, 4.44, 7.245], [-4.613, -0.885, 7.245], [-4.612, 2.665, 7.86], [-1.539, 2.665, 7.866], [-3.075, 0.001, 7.867], [-4.611, 2.667, 9.759], [-1.541, 2.661, 9.773], [-3.078, -0.001, 9.777], [-3.083, 1.777, 10.392], [-1.526, 4.436, 10.401], [-0.005, 1.774, 10.421], [-2.372, 0.247, 12.688], [-0.191, 4.225, 12.706], [-2.521, 2.859, 12.858], [-0.083, 1.641, 12.852], [-0.864, 0.305, 14.963], [-0.879, 2.998, 14.977], [-3.15, -0.997, 15.09], [-3.106, 1.644, 15.486], [-0.346, 4.318, 17.316], [-0.288, 1.648, 17.224], [-2.595, 2.98, 17.776], [-2.6, 0.329, 17.786], [-0.238, 0.341, 19.67], [-0.235, 2.962, 19.659], [-2.594, -1.013, 20.072], [-2.534, 1.653, 20.205]]}, "structure_relaxed_in_r2scan": {"lattice_angstrom": [[0.0, 5.327, 0.0], [-4.614, -2.664, 0.0], [2.129, -1.05, 36.878]], "species": ["Zn", "Zn", "Zn", "Zn", "Zn", "Zn", "Zn", "C", "C", "C", "Si", "Si", "Si", "C", "C", "C", "Si", "Si", "Si", "C", "C", "C", "Si", "Si", "Si", "C", "C", "C", "Si", "Si", "Si", "C", "C", "C", "Si", "Si", "Si", "C", "C", "C", "Si", "Si", "Si", "C", "C", "C", "Si", "Si", "Si", "C", "C", "C", "Si", "Si", "Si", "C", "C", "C", "Si", "Si", "Si", "Zn", "Zn", "Zn", "Zn", "Zn", "Zn", "Zn", "Zn", "Zn", "Zn", "Zn", "Zn", "Zn", "Zn", "Zn", "Zn"], "cartesian_positions_angstrom": [[-2.686, -0.037, -14.948], [-2.68, 2.622, -14.659], [-0.39, 1.336, -14.267], [-0.393, 3.952, -14.265], [-3.321, 0.018, -12.401], [-1.403, 2.629, -12.309], [-4.636, 2.661, -12.254], [-3.081, -0.004, -10.394], [-1.543, 2.658, -10.346], [-4.613, 2.657, -10.311], [-1.546, -0.893, -9.788], [-3.075, 1.769, -9.782], [-4.615, -0.892, -9.77], [-1.551, 4.438, -7.876], [-4.617, -0.884, -7.868], [-3.079, 1.767, -7.873], [-4.62, 0.89, -7.25], [-1.543, 0.884, -7.251], [-3.081, 3.548, -7.252], [-1.541, 0.886, -5.347], [-3.081, -1.777, -5.348], [-4.618, 0.887, -5.347], [-4.618, -0.889, -4.731], [-1.541, 4.437, -4.732], [-3.079, 1.775, -4.732], [-4.614, -0.888, -2.836], [-1.538, 4.44, -2.836], [-3.076, 1.776, -2.836], [-3.076, 0.0, -2.205], [0.0, 0.0, -2.205], [-1.538, 2.664, -2.205], [-3.076, 0.0, -0.312], [0.0, 0.0, -0.312], [-1.538, 2.664, -0.312], [-4.614, -0.888, 0.312], [-1.538, 4.44, 0.312], [-3.076, 1.776, 0.312], [-4.614, -0.888, 2.199], [-1.538, 4.44, 2.199], [-3.076, 1.776, 2.199], [-1.538, 0.888, 2.83], [-3.076, -1.776, 2.83], [-4.614, 0.888, 2.83], [-1.532, 0.888, 4.731], [-3.073, -1.778, 4.732], [-4.61, 0.889, 4.73], [-4.607, -0.883, 5.35], [-1.536, 4.44, 5.348], [-3.069, 1.772, 5.348], [-3.066, 1.772, 7.242], [-1.533, 4.44, 7.248], [-4.601, -0.878, 7.249], [-4.6, 2.668, 7.853], [-1.535, 2.663, 7.874], [-3.061, 0.004, 7.894], [-4.597, 2.672, 9.733], [-1.542, 2.664, 9.781], [-3.06, -0.005, 9.839], [-3.087, 1.79, 10.401], [-1.486, 4.434, 10.424], [-0.013, 1.76, 10.42], [-2.606, 0.258, 13.17], [-0.451, 4.228, 12.633], [-2.728, 2.836, 13.109], [-0.239, 1.613, 12.777], [-0.477, 0.212, 14.926], [-0.564, 2.933, 14.938], [-2.86, -1.084, 15.537], [-2.81, 1.58, 15.653], [-0.525, 4.248, 17.273], [-0.586, 1.573, 17.252], [-2.839, 2.92, 17.974], [-2.852, 0.24, 17.953], [-0.436, 0.267, 19.64], [-0.432, 2.914, 19.603], [-2.779, -1.08, 20.308], [-2.696, 1.591, 20.346]]}}], "notes_on_the_results": {"notes": ["the learned potential has this contact's own cell up to 12% from r²SCAN's, so its choice of cells, and the strain energy that the interface energy rests on, are less sure"]}, "run_times": ["structure search with the learned potential PET-MAD, 3 runs (76 to 175 atoms): 310 to 593 s each on 16 vCPUs (AMD EPYC, Intel Xeon).", "r²SCAN relaxation in our DFT code, 3 runs (76 to 175 atoms): 52 to 127 s each on 16 vCPUs (AMD EPYC).", "r²SCAN single point in our DFT code (175 atoms): 671 s on 16 vCPUs (Intel Xeon).", "r²SCAN single point in our DFT code, 2 runs (76 to 77 atoms): 43 to 46 s each on 16 vCPUs (AMD EPYC)."]}